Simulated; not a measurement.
{"formula": "Ba3W2O9", "space_group": "R-3c", "property": "point defect", "of": {"defect": "Y on Ba's site"}, "method": {"name": "HSE06 supercell at one k-point, with the atoms held where r²SCAN left them after a search in PBEsol, and corrected for its size", "program": "VASP 6.6.1, with our DFT code for the band gap and the permittivities, and pydefect 0.10.1 for the correction", "known_error": "Twenty donors' levels were 0.13 eV from measured ones on average, but the eight deeper than 0.1 eV were 0.3 off and the worst 1.2."}, "notes": ["Charges from +1 to −1 were calculated, in a supercell of 56 atoms whose images lie 10.2 Å apart. There, at one mean-value k-point, away from Γ, VASP relaxed ten defect structures with PBEsol, and then, with r²SCAN, the best at each charge that the defect held. A relaxation stops, often at its first step in the second functional, once it is predicted to gain under 4 meV more in the first or 8 meV in the second, and that gain is counted. One that runs out of steps may have up to 50 meV left. The size correction (after Kumagai and Oba) uses a static permittivity of 17.2 to 18.2 by axis.", "In such a compound of W, HSE06's gap may be too wide as well as too narrow, and the levels' depths err with it.", "The remaining notes are on the crystal's structure and ground state.", "In a wide-gap oxide of Ti, V, Nb, Ta, Mo or W, the gap in r²SCAN is typically 0 to 15% below the measured edge of absorption, by our tests."], "structure": {"cell": {"a": 10.158, "c": 13.996}, "sites": [["Ba", "18e", 0.3291, 0, 0.25], ["W", "12c", 0, 0, 0.145], ["O", "18e", 0.8549, 0, 0.25], ["O", "36f", -0.0014, 0.1604, 0.0897]], "relaxed_in": "r²SCAN", "starting_structure": "a measured one from the Crystallography Open Database"}, "values": {"host_band_gap_eV": 5.01, "stable_charges": [1, -1], "transition_levels": [{"charges": "+1/-1", "above_valence_band_eV": 3.87, "below_conduction_band_eV": 1.14}]}, "ground_state": {"method": "r²SCAN", "program": "our DFT code", "energy_above_hull_meV_per_atom": 0, "magnetic_order": "none"}, "notes_on_the_results": {"notes": ["VASP then ran HSE06 on three of the defect's structures and on the perfect cell, with the atoms held. Those are the states that were stable in r²SCAN or might become so, and the hybrid hasn't tested any other charge. The valence-band top is the perfect cell's highest level, moved by r²SCAN's step from its k-point to the true top, and the gap of 5.0 eV is HSE06's by our DFT code. These values leave out spin–orbit coupling, which narrows the ground state's gap by 0.05 eV.", "As the Fermi level rises through the gap, the defect's charge goes from +1 to −1. (+1/−1) lies 3.87 eV above the valence-band top and 1.14 eV below the conduction-band bottom. It takes more than one electron at once (negative U), and there the charge 0 lies 0.14 eV higher.", "Counting from the valence-band top, the study from r²SCAN's energies, in the same gap, has (+1/−1) at 3.92 eV.", "At a charge of +1, it has 7 O at 2.33 to 3.19 Å, where Ba had 12 O at 2.82 to 3.03 Å (of which 5 O are now 3.25 to 3.64 Å away), and lies 0.5 Å off the site. At a charge of −1, it has 7 O at 2.23 to 3.15 Å, where Ba had 12 O at 2.82 to 3.03 Å (of which 5 O are now 3.20 to 3.75 Å away), and lies 0.7 Å off the site.", "This Y has its usual valence at a charge of +1, so at −1 the last electrons may be trapped on the host's atoms beside it. Places off the site weren't searched at a charge of +1, and so small an ion may lie lower at one. Only the nearest neighbours are listed, so longer bonds may be left out."]}, "run_times": {"this_property": ["Our DFT code, HSE06 single point with band energies (28 atoms, 3×3×3 k-mesh, bands at 2 k-points): 1.7 min on 16 vCPUs (AMD EPYC).", "Our DFT code, r²SCAN single point with band energies (28 atoms, 54 k-points, bands at 4 k-points): 16 s on 4 vCPUs (AMD EPYC).", "Our DFT code, r²SCAN DFPT Γ-point phonons, permittivity and Born charges with their ground state (28 atoms, 3×3×3 k-mesh, further k-points of its own for the field's response): 56 s on 16 vCPUs (AMD EPYC).", "pydefect, finite-size charge corrections, 11 runs: 2 to 3 s each on 4 vCPUs (AMD EPYC), summing to 24 s.", "Its runs, timed or not, include those on the perfect crystal, and the semilocal search for the defect's structures."]}}